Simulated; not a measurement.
{"formula": "Ba2SnTe3", "space_group": "C2/c", "property": "Seebeck coefficient against doping and temperature", "of": {"carriers": "holes"}, "method": {"name": "Boltzmann equation at a constant relaxation time, on HSE06's bands with spin–orbit coupling, as our own script fitted them to its levels and r²SCAN's", "program": "The DFT code and BoltzTraP2 26.3.1", "known_error": "In our only tests with gaps over 1 eV in r²SCAN, on three oxides and TiCoSb, whose gaps reach 2.2 eV, it fell short of all 14 measured coefficients, typically by a third. Our checks add no k-points between the lines that a note describes, so a value can occasionally be off by several times what they show, above all where many bands cross near an edge, as in a supercell."}, "notes": ["Each mass is that of one parabolic band with as many holes and the same conductivity or Seebeck coefficient.", "The values without an axis are for grains of all orientations side by side. In so low a symmetry the axes are the conductivity's principal ones, which are found anew at each doping and temperature.", "While one sign of carrier conducts, the coefficient depends on how the relaxation time changes with energy, and not on its length. The second set of values has scattering in proportion to the density of states, which in doped crystals missed measurements by more, nearly always falling short, and sometimes had the wrong sign.", "The highest power factor is sought among the dopings of 10¹⁷ to 10²¹ per cm³ that give the coefficient the carriers' own sign, and leave the Fermi level within 0.5 eV of the gap.", "Doping only moves the Fermi level in the static crystal's bands, which is crude at 10²¹ per cm³. Phonon drag and polarons are left out, and whether the crystal can be so doped or so heated isn't calculated.", "The remaining notes are on the crystal's structure and ground state.", "The gap in r²SCAN+rVV10 is typically 20 to 30% too narrow, by our tests."], "structure": {"cell": {"a": 15.257, "b": 6.917, "c": 9.625, "beta": 108.39}, "sites": [["Ba", "8f", 0.1691, 0.0009, 0.0845], ["Sn", "4e", 0, 0.474, 0.25], ["Te", "4e", 0, 0.0443, 0.25], ["Te", "8f", 0.155, 0.4994, 0.5776]], "relaxed_in": "r²SCAN+rVV10", "starting_structure": "a calculated one from the Alexandria database"}, "values": {"net_doping_per_cm3": [1e+18, 1e+19, 1e+20, 1e+21], "seebeck_coefficient_microvolt_per_K": {"300 K": [null, null, null, null], "600 K": [730, 531, 334, null], "900 K": [757, 558, 360, 159]}, "seebeck_coefficient_with_scattering_by_density_of_states_microvolt_per_K": {"300 K": [null, null, null, null], "600 K": [null, null, null, null], "900 K": [null, null, null, null]}, "seebeck_coefficient_by_axis_microvolt_per_K": {"best conducting": {"300 K": [null, null, null, null], "600 K": [null, null, null, null], "900 K": [null, null, null, null]}, "second": {"300 K": [null, null, null, null], "600 K": [null, null, null, null], "900 K": [null, null, null, null]}, "third": {"300 K": [null, null, null, null], "600 K": [null, null, null, null], "900 K": [null, null, null, null]}}, "conductivity_over_relaxation_time_1e18_per_ohm_m_s": {"300 K": [null, null, null, null], "600 K": [null, null, null, null], "900 K": [null, null, null, null]}, "conductivity_over_relaxation_time_by_axis_1e18_per_ohm_m_s": {"best conducting": {"300 K": [null, null, null, null], "600 K": [null, null, null, null], "900 K": [null, null, null, null]}, "second": {"300 K": [null, null, null, null], "600 K": [null, null, null, null], "900 K": [null, null, null, null]}, "third": {"300 K": [null, null, null, null], "600 K": [null, null, null, null], "900 K": [null, null, null, null]}}, "fermi_level_below_the_valence_band_top_eV": {"300 K": [-0.12, -0.06, 0.0, 0.08], "600 K": [-0.33, -0.21, -0.09, 0.05], "900 K": [-0.55, -0.37, -0.19, 0.01]}, "conductivity_mass_in_electron_masses": {"300 K": [null, null, null, null], "600 K": [null, null, null, null], "900 K": [null, null, null, null]}, "seebeck_mass_in_electron_masses": {"300 K": [null, null, null, null], "600 K": [null, null, null, null], "900 K": [2.6, 2.6, 2.5, 2.2]}, "highest_power_factor_over_relaxation_time_1e10_W_per_m_K2_s": {"300 K": null, "600 K": null, "900 K": null}, "doping_at_that_power_factor_per_cm3": {"300 K": null, "600 K": null, "900 K": null}, "seebeck_coefficient_at_that_power_factor_microvolt_per_K": {"300 K": null, "600 K": null, "900 K": null}, "gap_of_these_bands_eV": 2.13}, "ground_state": {"method": "r²SCAN+rVV10", "program": "dft", "energy_above_hull_meV_per_atom": 51, "magnetic_order": "none"}, "notes_on_the_results": {"notes": ["The bands are r²SCAN's, corrected by a fit to HSE06's own levels at 36 k-points. Near the edges the fit misses a point that is left out of it by about 3 meV, on average.", "The bands have a gap of 2.13 eV, against a gap of 1.89 eV in r²SCAN with spin–orbit coupling.", "Within 0.3 eV of their top, the valence bands have maxima at a point near k = (0.2, 0, −0.4) (2 valleys), at the zone-boundary point k = (0.5, 0.5, −0.5) (2 valleys, 0.01 eV lower), at the zone-boundary point k = (0.5, 0.5, 0) (2 valleys, 0.03 eV lower) and at a point near k = (0.4, 0, 0.06) (2 valleys, 0.15 eV lower). Here k is in the reciprocal axes of the conventional cell. Valleys with a barrier of under 15 meV between them count as one. Where two bands cross, the interpolation can make the crossing look like a valley.", "The sums count the calculated bands' states within 1.2 eV of the band edges, with BoltzTraP2's limit on the Fermi function's argument (fd._FD_XMAX) set to 60. For the second set, our script finds the mean squared velocity at each energy in bins of 0.005 meV, on up to eight randomly shifted k-meshes.", "BoltzTraP2 interpolated the bands from 4,528 k-points that symmetry leaves distinct, and misses further points near the edges by about 5 meV. The crystal's lattice planes lie up to 9.1 Å apart, so each k-point near a band edge was put on a line of 16 across the zone, at right angles to those planes. As a check, the sums were repeated with lines of half as many, and with a Fourier series that is smoother from one line to the next, each time with other random shifts. That changes the given tables of Seebeck coefficients and conductivities by 5% or less, with a coefficient's size taken as at least 86 μV/K and at most 500. Any that it changes by over 5%, or doesn't give, is null, as is an axis's coefficient wherever its conductivity is. So is any mass or power factor that rests on one, or itself changes by over 10%, or whose best doping isn't settled."]}, "run_times": {"this_property": ["r²SCAN single point (12 atoms, 30 k-points): 15 s on 4 vCPUs (AMD EPYC).", "r²SCAN single point (12 atoms, 100 k-points): 11 s on 16 vCPUs (AMD EPYC).", "r²SCAN single point with band energies, 2 runs (12 atoms, 30 k-points): 15 s (bands at 67 k-points) and 25 s (bands at 56 k-points) on 16 vCPUs.", "r²SCAN single point with band energies (12 atoms, 30 k-points, bands at 17 k-points): 22 s on 4 vCPUs (AMD EPYC).", "r²SCAN+SOC single point with band energies, 14 runs (12 atoms, 30 k-points): from 18 s (bands at 31 k-points) to 2.1 min (bands at 87 k-points) on 16 vCPUs, summing to 13 min.", "Gaussian-process model of a hybrid's correction to the bands, 3 runs: 4 to 5 s each on 4 vCPUs (AMD EPYC), summing to 14 s.", "HSE06+SOC single point with band energies, 4 runs (12 atoms, 12 k-points, light settings): from 78 s (bands at 9 k-points) to 2.1 min (bands at 6 k-points) on 32 vCPUs (Intel Xeon), summing to 7.0 min.", "r²SCAN+SOC single point with band energies, 43 runs (12 atoms, 30 k-points): from 62 s to 8.6 min (both of those: bands at 89 k-points) on 16 vCPUs (Intel Xeon), summing to 2.1 h.", "BoltzTraP2, band interpolation and Boltzmann transport (12 atoms, 16 bands, 4,528 irreducible k-points): 3.0 min on 16 vCPUs (AMD EPYC).", "BoltzTraP2, band interpolation and Boltzmann transport, 2 runs (12 atoms, 16 bands): 93 s (2,272 irreducible k-points) and 2.6 min (4,528 irreducible k-points) on 4 vCPUs.", "BoltzTraP2, band interpolation and search for valleys (12 atoms, 16 bands, 720 irreducible k-points): 20 s on 4 vCPUs (AMD EPYC).", "Together these used 43 vCPU-hours."]}}